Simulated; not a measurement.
{"formula": "NaYSe2", "space_group": "R-3m", "property": "large polarons", "method": {"name": "r²SCAN+rVV10, by Fröhlich's model and Feynman's solution of it, from the band masses, the Born charges and the vibrations at Γ, with the response to a field in r²SCAN", "program": "dft", "known_error": "In our tests on six simple semiconductors and halides, the electrons' coupling lay within 20% of the value that follows from measurements in five (listed by Devreese, arXiv:cond-mat/0004497) and was half of it in CuCl (whose measured phonon we took from memory), and holes, edges of d or f bands and compounds of Pb, Bi or Po weren't tested."}, "notes": ["Spin–orbit coupling is left out. Where an edge is made of the levels of Se, other than s levels, it can change that carrier's mass severalfold, and the other values change with the mass.", "Masses are in electron masses, at the polar phonons' energy from each band edge, and α is the Fröhlich coupling. The model leaves out short-range forces, which can trap a carrier whatever its α.", "Here k is in the reciprocal vectors of the cell that is given.", "The remaining notes are on the crystal's structure and ground state.", "The gap in r²SCAN+rVV10 is typically 20 to 30% too narrow, by our tests."], "values": {"electron_frohlich_coupling": 1.68, "electron_polaron_binding_meV": 51, "electron_polaron_mass_m_e": 0.72, "hole_frohlich_coupling": 1.86, "hole_polaron_binding_meV": 56, "hole_polaron_mass_m_e": 1.1, "mean_longitudinal_polar_phonon_meV": 30}, "structure": {"cell": {"a": 4.114, "c": 20.597}, "sites": [["Na", "3a", 0, 0, 0], ["Y", "3b", 0, 0, 0.5], ["Se", "6c", 0, 0, 0.2444]], "relaxed_in": "r²SCAN+rVV10", "starting_structure": "a calculated one from the Materials Project"}, "ground_state": {"method": "r²SCAN+rVV10", "program": "dft", "energy_above_hull_meV_per_atom": 0, "magnetic_order": "none"}, "notes_on_the_results": {"notes": ["ε∞ is 5.42 and ε₀ is 12.4, and 1/ε∞ − 1/ε₀, as a mean over directions, is 0.104. The longitudinal polar modes that screen most lie at about 29 meV.", "Electrons, at the zone-boundary point k = (0, 0.5, 1): the conductivity mass is 0.50, and α uses ⟨√m⟩² = 0.57. Summed over the polar modes, α is 1.68, and with a mean phonon of 30 meV the length √(ħ/2mω) is 15.0 Å. The polaron is bound by 50.8 meV, and its mass is 0.72. With the band's anisotropy, the coupling is taken to add to the polaron's mass as α = 1.94 would in a round band. By direction and band, the masses run from about 0.31 to 1.9 or more, so one mass stands for them only roughly.", "Holes, at Γ: the conductivity mass is 0.71, and α uses ⟨√m⟩² = 0.69, over 2 bands. Summed over the polar modes, α is 1.86, and with a mean phonon of 30 meV the length √(ħ/2mω) is 13.6 Å. The polaron is bound by 56.3 meV, and its mass is 1.1. With the band's anisotropy, the coupling is taken to add to the polaron's mass as α = 2.18 would in a round band. The bands' mixing, which is left out, would make the polaron heavier. By direction and band, the masses run from about 0.20 to 2.8 or more, so one mass stands for them only roughly."]}, "run_times": {"this_property": ["r²SCAN+rVV10 finite-difference Γ-point phonons with their ground state (4 atoms, 108 k-points): 20 s on 4 vCPUs (AMD EPYC).", "r²SCAN DFPT permittivity and Born charges with their ground state (4 atoms, 108 k-points, further k-points of its own for the field's response): 22 s on 4 vCPUs (AMD EPYC).", "r²SCAN+rVV10 single point with band energies, 2 runs (4 atoms, 108 k-points): 6 s (bands at 98 k-points) and 6 s (bands at 56 k-points) on 4 vCPUs (AMD EPYC).", "Together these used 3.6 vCPU-minutes."]}}